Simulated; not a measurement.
{"formula": "Y2Pt9Sn", "space_group": "P4/mmm", "property": "electric field gradients and quadrupole couplings", "method": {"name": "r²SCAN", "program": "dft", "known_error": "These runs use's own PAW data, which differ from the ground state's."}, "notes": ["The gradients are for atoms at rest. Vzz is the tensor's principal value of largest size. A site's number counts its element's sites in the structure's order.", "Spin–orbit coupling is left out, which can move the gradients at and beside Pt and Sn. In our tests it moved some heavy elements' by next to nothing, and Bi's in Bi₂Se₃ by over half."], "caution": "Some of these results are doubtful; see the notes after them.", "values": {"sites": {"Y": {"Vzz_1e21_V_per_m2": 0.41, "asymmetry": 0.0}, "Pt1": {"Vzz_1e21_V_per_m2": -11.7, "asymmetry": 0.0, "Vzz_axis": "along c"}, "Pt2": {"Vzz_1e21_V_per_m2": -8.92, "asymmetry": 0.25, "Vzz_axis": "at right angles to c"}, "Pt3": {"Vzz_1e21_V_per_m2": -11.0, "asymmetry": 0.0, "Vzz_axis": "along c"}, "Pt4": {"Vzz_1e21_V_per_m2": -10.9, "asymmetry": 0.09, "Vzz_axis": "at right angles to c"}, "Sn": {"Vzz_1e21_V_per_m2": -0.77, "asymmetry": 0.0}}}, "structure": {"cell": {"a": 4.078, "c": 12.188}, "sites": [["Y", "2g", 0, 0, 0.3325], ["Pt", "1c", 0.5, 0.5, 0], ["Pt", "2e", 0, 0.5, 0.5], ["Pt", "2h", 0.5, 0.5, 0.3291], ["Pt", "4i", 0, 0.5, 0.1611], ["Sn", "1a", 0, 0, 0]], "relaxed_in": "r²SCAN", "starting_structure": "a calculated one from the Alexandria database"}, "ground_state": {"method": "r²SCAN", "program": "dft", "energy_above_hull_meV_per_atom": 0, "magnetic_order": "none"}, "notes_on_the_results": {"notes": ["By Löwdin's projections in the DFT code, Pt1's d orbitals hold 9.05 electrons, and dxy + dx²−y² − (dxz + dyz)/2 − dz² is +0.03, with z along the axis of Vzz; Pt3's d orbitals hold 9.01 electrons, and dxy + dx²−y² − (dxz + dyz)/2 − dz² is +0.06, with z along the axis of Vzz; Pt4's d orbitals hold 9.04 electrons, and dxy + dx²−y² − (dxz + dyz)/2 − dz² is +0.05, with z along the axis of Vzz. These counts move charge from anions to cations, so they compare only between sites with like neighbours, and to about 0.03 electron. A positive imbalance makes Vzz more positive, but uneven p orbitals, which aren't counted, often outweigh it.", "The gradient at Pt1, Pt2, Pt3 and Pt4 is what is left of large parts that cancel.", "At Y and Sn, a coarser mesh of k-points may change the gradient by up to a quarter, or by 0.04 × 10²¹ V/m² where it is small.", "We haven't compared a gradient at Pt1, Pt2, Pt3 and Pt4 with measurement, so the known error doesn't cover it."]}, "run_times": {"this_property": ["r²SCAN single point with electric field gradients (12 atoms, 968 k-points): 62 s on 4 vCPUs (Intel Xeon).", "r²SCAN single point with electric field gradients on a coarser k-mesh as a check (12 atoms, 432 k-points): 49 s on 4 vCPUs (Intel Xeon).", "r²SCAN single point (12 atoms, 432 k-points): 43 s on 4 vCPUs (Intel Xeon).", "Together these used 10 vCPU-minutes."]}}